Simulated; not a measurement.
{"formula": "MgCo2Mn4O12", "space_group": "C2", "property": "magnetic ground state among collinear orders", "method": {"name": "r²SCAN+U+rVV10 (U = 2.3 eV on Co and 1.7 eV on Mn)", "program": "dft", "known_error": "On oxides and halides with a U in our tests, it told rightly whether a magnet has a net moment or is an antiferromagnet in 158 of 184, missed measured ordered moments by 0.3 μB on average, and gave an order to 10 of 11 that really have none. Its competing phases and elements may have used any of our builds. Put on one zero, their energies agreed within 0.13 meV per atom in nine of ten, but about one magnetic run in fifty ended in another state."}, "notes": ["The moments are spins alone, and a site's is that within a sphere whose radius is about 0.4 of its atom's shortest bond.", "A label such as Mn1 counts that element's sites, in the structure's order.", "In our tests on oxides, the gap in r²SCAN with a U missed measured ones by 0.5 eV on average, and was about as often too wide as too narrow."], "caution": "Some of these results are doubtful; see the notes after them.", "structure": {"cell": {"a": 8.466, "b": 4.876, "c": 9.597, "beta": 99.4}, "sites": [["Mg", "2a", 0, -0.003, 0], ["Co", "4c", 0.2066, 0.1588, 0.2614], ["Mn", "4c", 0.0396, 0.6557, 0.2657], ["Mn", "4c", 0.128, 0.1585, 0.7346], ["O", "4c", 0.018, 0.3148, 0.1541], ["O", "4c", 0.0576, 0.9914, 0.3629], ["O", "4c", 0.1084, 0.4914, 0.6371], ["O", "4c", 0.1403, 0.8317, 0.8463], ["O", "4c", 0.1803, 0.8276, 0.1541], ["O", "4c", 0.2248, 0.4923, 0.3629]], "relaxed_in": "r²SCAN+U+rVV10 (U = 2.3 eV on Co and 1.7 eV on Mn)", "starting_structure": "a calculated one from the Alexandria database"}, "values": {"magnetic_order": "ferromagnetic", "kind_of_order_is_decided_in_this_method": false, "net_moment_μB_per_formula_unit": 12.0, "magnetisation_T": 0.72, "site_moments_μB": {"Co": 0.05, "Mn1": 2.62, "Mn2": 2.62, "O2": -0.07}, "list_of_orders": [{"order": "parallel spins", "energy_meV_per_magnetic_atom": 0}, {"order": "spins opposed in none of the Mn1–Mn2 pairs at 2.81 Å, none of the Mn1–Mn1 pairs at 4.65 Å and all at 5.03 Å", "energy_meV_per_magnetic_atom": 0.1}, {"order": "spins opposed in none of the Mn1–Mn2 pairs at 2.81 Å, all of the Mn1–Mn1 pairs at 4.65 Å and none at 5.03 Å", "energy_meV_per_magnetic_atom": 0.6}, {"order": "spins opposed in all of the Mn1–Mn2 pairs at 2.81 Å, none of the Mn1–Mn1 pairs at 4.65 Å and all at 5.03 Å", "energy_meV_per_magnetic_atom": 7.6}]}, "ground_state": {"method": "r²SCAN+U+rVV10", "program": "dft", "energy_above_hull_meV_per_atom": 87}, "notes_on_the_results": {"notes": ["By their coarse meshes of k-points, the list's energies can be several meV off.", "In a separate calculation of its elastic constants at 0 K, a strain lowered the structure's energy, so it came out mechanically unstable. These values are for it undistorted.", "Another structure of this formula, one from the Materials Project in space group P1, lies 10 meV per atom below the crystal.", "The magnetic order is undecided, since the lowest states are too close to rank with confidence. One of them has opposed spins and no net moment, and the values are for another.", "This is the lowest state found from 33 collinear starts. The list's distances and energies, per Mn, are from rougher runs with fewer k-points, on the structure relaxed from parallel spins. With the full k-points, and relaxed only where that promised a gain, the best other state lies 0.1 meV per Mn higher. The gap depends on the order: in r²SCAN+U+rVV10 and on the same k-points, another state, with opposed spins and no net moment, has a gap that is 0.09 eV wider. In the rougher runs, an opposed order at +0.7 meV per Mn has a gap in r²SCAN+U+rVV10 that is 0.27 eV wider than parallel spins'. The list leaves out further states, from +0.7 up.", "A run that starts from free atoms' orbitals, with high parallel spins, ends instead in another insulating state. That lies 125 meV per atom above the lowest state that a search of the orbitals finds, with both on a starting guess that a learned potential had relaxed and DFT hadn't."]}}